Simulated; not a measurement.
{"formula": "CsLi3Cl4", "space_group": "Cmcm", "property": "effective masses", "method": {"name": "r²SCAN without spin–orbit coupling or phonons, as the bare bands' conductivity masses, averaged over each edge's carriers at 300 K", "program": "The DFT code and BoltzTraP2 26.3.1", "known_error": "In our tests against HSE06 with spin–orbit coupling, r²SCAN's mean masses were 8% off for the electrons of 12 semiconductors and 13% off for the holes of nine, which were mostly too light."}, "notes": ["A carrier's mass is the harmonic mean over directions.", "The distance to the next band is the least at one k-point, among the states within 0.1 eV of the edge.", "The remaining notes are on the crystal's structure and ground state.", "The gap of a halide in r²SCAN is typically 25 to 35% too narrow, by our tests."], "values": {"electron_mass_mₑ": 0.53, "electron_masses_by_direction_mₑ": {"along a": 0.48, "along c": 0.51, "along b": 0.63}, "electron_density_of_states_mass_mₑ": 0.51, "effective_density_of_conduction_states_at_300_K_per_cm3": 9.2e+18, "conduction_bottom_at": "Γ", "distance_to_the_next_conduction_band_eV": 0.11, "hole_mass_mₑ": 1.8, "hole_masses_by_direction_mₑ": {"along c": 0.99, "along a": 1.6, "along b": 25}, "hole_density_of_states_mass_mₑ": 2.4, "effective_density_of_valence_states_at_300_K_per_cm3": 9.3e+19, "valence_top_at": "Γ", "distance_to_the_next_valence_band_eV": 0.0}, "structure": {"cell": {"a": 4.514, "b": 31.326, "c": 5.226}, "sites": [["Cs", "4c", 0, 0.1535, 0.25], ["Li", "4c", 0, 0.033, 0.25], ["Li", "4c", 0, 0.2738, 0.25], ["Li", "4c", 0, 0.4269, 0.25], ["Cl", "4c", 0, 0.3494, 0.25], ["Cl", "4c", 0, 0.5641, 0.25], ["Cl", "4c", 0, 0.7432, 0.25], ["Cl", "4c", 0, 0.9572, 0.25]], "relaxed_in": "r²SCAN", "starting_structure": "a calculated one from the Materials Project"}, "ground_state": {"method": "r²SCAN", "program": "dft", "energy_above_hull_meV_per_atom": 18, "magnetic_order": "none"}, "run_times": {"this_property": ["r²SCAN single point with band energies, 6 runs (16 atoms, 30 k-points): from 10 s (bands at 43 k-points) to 25 s (bands at 320 k-points) on 16 vCPUs (Intel Xeon), summing to 1.8 min.", "BoltzTraP2, band interpolation and Boltzmann transport (16 atoms, 11 bands, 552 irreducible k-points): 16 s on 4 vCPUs (AMD EPYC).", "Together these used 30 vCPU-minutes."]}}